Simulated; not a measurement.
{"formula": "In2Po3", "space_group": "Imm2", "property": "electric field gradients and quadrupole couplings", "method": {"name": "r²SCAN+rVV10", "program": "dft", "known_error": "In our tests on 74 crystals, 83 quadrupole couplings of various elements lay typically 10% from the measured ones, and within 25% four times in five, though small ones can be far off."}, "notes": ["The gradients are for atoms at rest. Vzz is the tensor's principal value of largest size. A coupling is the size of eQVzz/h, for the isotope's tabulated quadrupole moment Q (Stone, IAEA, INDC(NDS)-0833, 2021). A site's number counts its element's sites in the structure's order.", "Spin–orbit coupling is left out, which can move the gradients at and beside In and Po. In our tests it moved some heavy elements' by next to nothing, and Bi's in Bi₂Se₃ by over half.", "We haven't compared a gradient at Po1 and Po2 with measurement, so the known error doesn't cover it.", "The remaining notes are on the crystal's structure and ground state.", "Nearly all the compounds of Po from which the hull is built are copies of like elements' compounds, so a missing competing phase is likelier than usual."], "caution": "The crystal's structure or ground state is in some doubt; see the notes after the results.", "values": {"sites": {"In": {"Vzz_1e21_V_per_m2": -5.87, "asymmetry": 0.31, "Vzz_axis": "towards a neighbouring Po", "isotope": "115In", "quadrupole_coupling_size_MHz": 109, "highest_NQR_line_MHz": 18.1}, "Po1": {"Vzz_1e21_V_per_m2": -120, "asymmetry": 0.23}, "Po2": {"Vzz_1e21_V_per_m2": -27.0, "asymmetry": 0.44}}}, "structure": {"cell": {"a": 4.491, "b": 13.484, "c": 6.347}, "sites": [["In", "4d", 0, 0.161, 0], ["Po", "2a", 0, 0, 0.288], ["Po", "4d", 0, 0.3554, 0.201]], "relaxed_in": "r²SCAN+rVV10", "starting_structure": "a guess, made by putting other elements into another crystal's structure, with its cell estimated from like compounds, by learned potentials and a fit to DFT's volumes"}, "ground_state": {"method": "r²SCAN+rVV10", "program": "dft", "energy_above_hull_meV_per_atom": 8, "magnetic_order": "none"}, "notes_on_the_results": {"notes": ["By Löwdin's projections, In's p orbital along the axis of Vzz holds 0.61 electrons, and the two across it 0.57 each on average. These counts move charge from anions to cations, so they compare only between sites with like neighbours, and to about 0.03 electron. In our tests an imbalance of under 0.2 electron followed the gradient poorly.", "At Po1 and Po2, a coarser mesh of k-points may change the gradient by up to a quarter, or by 0.04 × 10²¹ V/m² where it is small.", "The remaining notes are on the crystal's structure and ground state.", "The ground state's bands, in r²SCAN+rVV10, touch or overlap only slightly, and that functional can close a real gap."]}, "run_times": {"this_property": ["r²SCAN+rVV10 single point with electric field gradients, 2 runs (5 atoms): 21 s (960 k-points) and 36 s (1,944 k-points) on 16 vCPUs (Intel Xeon).", "r²SCAN+rVV10 single point (5 atoms, 480 k-points): 60 s on 4 vCPUs (Intel Xeon).", "Together these used 19 vCPU-minutes."]}}